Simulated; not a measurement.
{"formula": "Ca4NF5", "space_group": "Immm", "property": "lattice thermal conductivity", "of": {"temperature_K": 300}, "method": {"name": "the phonons' Boltzmann equation with three-phonon, four-phonon and isotope scattering, and wave-like tunnelling between branches, on forces from r²SCAN", "program": "The DFT code, phono3py 4.13 and FourPhonon 1.3, with our own scripts for the force constants", "known_error": "In our test of r²SCAN near 300 K on 44 crystals that are bonded in three dimensions, it lay typically 13% above single crystals' measured values and 50% above polycrystals', and one in ten was off by a factor of 2."}, "notes": ["The crystal is taken as perfectly ordered, and any mixing of its elements on one kind of site, as in a solid solution, would usually lower the conductivity, and greatly if their masses differ widely.", "The conductivity is a mean over directions, for the perfect lattice as it is at 0 K, whether or not that survives to this temperature.", "The force constants were fitted to the forces in 128 randomly displaced supercells, with Born charges found by perturbation theory with r²SCAN.", "The strongest bonds set the cubic forces' share, which says little of a loosely held atom.", "The carriers' medians are weighted by the heat that each mode carries, and that of the free path needn't be the product of the other two. These medians follow whichever modes still carry the heat, so more scattering can raise them.", "The carriers' speed along a direction is only its part that way, and the figures that name no direction are of the mean.", "Branches are counted from the lowest at each wavevector.", "The phonons' mesh has 810 wavevectors, and a listed mode's share of the heat is that of all its equivalent wavevectors together. The modes nearest Γ also stand for the longer waves that the mesh misses, so their shares, and those of the lowest frequencies, depend on the mesh.", "Tunnelling between branches is in the conductivity, and is left out of the shares of the heat and of the medians.", "An element's sites are numbered in the order in which the structure lists them.", "Wavevectors q are in the reciprocal axes of the conventional cell.", "The remaining notes are on the crystal's structure and ground state.", "The gap of a halide in r²SCAN is typically 25 to 35% too narrow, by our tests."], "structure": {"cell": {"a": 3.558, "b": 6.419, "c": 13.061}, "sites": [["Ca", "4g", 0, 0.254, 0], ["Ca", "4i", 0, 0, 0.3105], ["N", "2c", 0.5, 0.5, 0], ["F", "2b", 0, 0.5, 0.5], ["F", "8l", 0, 0.2644, 0.175]], "relaxed_in": "r²SCAN", "starting_structure": "a calculated one from the Alexandria database"}, "values": {"conductivity_W_per_m_K": 4.6, "conductivity_by_axis_W_per_m_K": {"a": 6.9, "b": 3.8, "c": 3.1}, "isotopically_pure_conductivity_W_per_m_K": 4.6, "conductivity_in_100_nm_grains_W_per_m_K": 3.8, "conductivity_by_axis_within_one_100_nm_grain_W_per_m_K": {"a": 5.6, "b": 3.3, "c": 2.4}, "frequency_below_which_heat_is_carried_in_100_nm_grains_cm-1": {"50%": 120, "90%": 292}, "percent_of_heat_by_the_lowest_three_branches_in_100_nm_grains": 50, "lattice_thermal_diffusivity_mm2_per_s": 1.9, "isochoric_heat_capacity_MJ_per_m3_K": 2.42, "heat_carriers": {"median_free_path_nm": 8.9, "median_speed_km_per_s": 3.0, "median_lifetime_ps": 3.0, "percent_of_heat_capacity_that_carries_half_the_heat": 2.5}, "heat_carriers_along_the_best_direction": {"median_speed_km_per_s": 2.6, "median_lifetime_ps": 2.8, "percent_of_heat_capacity_that_carries_half_the_heat": 2.0}, "heat_carriers_along_the_worst_direction": {"median_speed_km_per_s": 2.7, "median_lifetime_ps": 4.7, "percent_of_heat_capacity_that_carries_half_the_heat": 0.33}, "frequency_below_which_heat_is_carried_cm-1": {"50%": 97, "90%": 267}, "percent_of_heat_by_frequency_cm-1": {"0 to 50": 23, "50 to 100": 28, "100 to 150": 17, "150 to 200": 12, "200 to 250": 7, "250 to 300": 5, "300 to 350": 3, "over 350": 5}, "percent_of_heat_by_branch": {"1": 16, "2": 26, "3": 18, "4": 5, "5": 4, "6": 3, "7 to 30": 28}, "modes_that_carry_the_most_heat": [{"branch": 2, "at": "q = (1/15, 0, 0)", "equivalent_wavevectors": 2, "frequency_cm-1": 25, "speed_km_per_s": 4.0, "lifetime_ps": 93, "percent_of_heat": 4.1}, {"branch": 2, "at": "q = (0, 0, 1/3)", "equivalent_wavevectors": 2, "frequency_cm-1": 34, "speed_km_per_s": 3.9, "lifetime_ps": 56, "percent_of_heat": 3.5}, {"branch": 3, "at": "q = (1/15, 0, 0)", "equivalent_wavevectors": 2, "frequency_cm-1": 45, "speed_km_per_s": 6.9, "lifetime_ps": 23, "percent_of_heat": 3.0}, {"branch": 2, "at": "q = (1/15, 1/9, 0)", "equivalent_wavevectors": 4, "frequency_cm-1": 35, "speed_km_per_s": 3.9, "lifetime_ps": 27, "percent_of_heat": 2.0}, {"branch": 3, "at": "q = (1/15, 0, 1/3)", "equivalent_wavevectors": 4, "frequency_cm-1": 72, "speed_km_per_s": 6.3, "lifetime_ps": 7.0, "percent_of_heat": 1.6}, {"branch": 3, "at": "q = (1/15, 1/9, 1/3)", "equivalent_wavevectors": 8, "frequency_cm-1": 76, "speed_km_per_s": 5.9, "lifetime_ps": 4.7, "percent_of_heat": 1.6}, {"branch": 1, "at": "q = (1/15, 1/9, 0)", "equivalent_wavevectors": 4, "frequency_cm-1": 30, "speed_km_per_s": 3.6, "lifetime_ps": 25, "percent_of_heat": 1.6}, {"branch": 3, "at": "q = (0, 1/9, 0)", "equivalent_wavevectors": 2, "frequency_cm-1": 36, "speed_km_per_s": 6.1, "lifetime_ps": 15, "percent_of_heat": 1.3}], "heat_capacity_weighted_anharmonic_linewidth_percent_of_frequency": 2.6, "cubic_forces_at_classical_thermal_displacements_percent_of_harmonic": 19, "four_phonon_percent_of_heat_carrying_phonons_scattering": 12, "tunnelling_percent_of_conductivity": 10}, "ground_state": {"method": "r²SCAN", "program": "dft", "energy_above_hull_meV_per_atom": 39, "magnetic_order": "none"}, "notes_on_the_results": {"notes": ["The conductivity would be 15% higher without four-phonon scattering, and 1% lower in the relaxation-time approximation.", "Our own correction for the longest sound waves, which phono3py's mesh samples poorly, gives 9% of the conductivity.", "The grains' walls are taken to scatter every phonon. The conductivity in grains includes 0.48 W/(m K) of tunnelling, which was calculated again with the walls' scattering added to the modes' widths. The values by axis within one grain include tunnelling.", "Tunnelling isn't calculated again for the mean values without four-phonon scattering and with one isotope of each element, but is held at 0.48 W/(m K).", "By the fitted force constants, the lowest optical mode at Γ is 104 cm⁻¹, with 65% of its kinetic energy on F (65% on F2) and 35% on Ca (18% on Ca2 and 17% on Ca1); and the lowest mode of the waves that double the cell, at the zone-boundary point q = (0, 0, 1), is 49 cm⁻¹, moving the atoms mostly along b, with 55% of its kinetic energy on Ca (44% on Ca2 and 11% on Ca1) and 45% on F (45% on F2). A mode can be low because its atoms are heavy, so these shares needn't show which atom is held most loosely.", "A separate calculation of its harmonic spectrum, by frozen waves, found no imaginary mode at its own wavevectors."]}, "run_times": {"this_property": ["Drawing of randomly displaced supercells: 1 s on 4 vCPUs (AMD EPYC).", "r²SCAN single point, 106 runs: from 9 s (40 atoms, 4 k-points) to 24 s (40 atoms, 2×2×2 k-mesh) on 4 vCPUs, summing to 28 min.", "r²SCAN single point, 26 runs (50 atoms): from 9 s (2×2×2 k-mesh) to 14 s (9 k-points) on 16 vCPUs (AMD EPYC), summing to 4.6 min.", "r²SCAN DFPT permittivity and Born charges with their ground state (10 atoms, 120 k-points, further k-points of its own for the field's response): 14 s on 16 vCPUs (AMD EPYC).", "phono3py and FourPhonon, phonon Boltzmann transport with three-phonon scattering and randomly sampled four-phonon processes, after a fit of force constants to given forces (10 atoms, 810 three-phonon q-points): 4.8 min on 16 vCPUs (AMD EPYC).", "Together these used 4.5 vCPU-hours."]}}